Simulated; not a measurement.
{"property": "core-level binding energies and their shifts (XPS)", "surface": "bare Ru(0001)", "species": "What this step leaves on the surface.", "notation": "A star marks what is bound to the surface.", "molecules": ["SiH₄, silane"], "structure_from": "r²SCAN+rVV10 in our DFT code relaxed it, after a search with a learned potential. Nothing here shows that the step occurs, and the product may have lower forms.", "series": ["Core levels after a step on several surfaces: first SiH₄ dissociates at its bond to H; then the fragment gives H to the face; and in this step the fragment gives H to the face, changing the surface", "Core levels after a step on bare Ru(0001): SiH₄ loses one H after another, the first as it arrives from the gas, changing the number of ligands already lost"], "slab": "The slab was cut from the bulk crystal, with 4 atomic layers. The lowest 2 are held at the bulk's places. Here its cell has 64 Ru, Si and 4 H in all, on 1.01 nm², which makes 0.99 of the added species per nm².", "definition": "A binding energy is the energy that takes one electron out of that atom's core shell, with the other electrons relaxed and the nuclei held, as in the main line of an X-ray photoelectron spectrum (XPS). It counts from the Fermi level. For a shift from a gas, the clean face's work function is added. A shift is this line less the other, so that a positive one is a higher binding energy. Its initial-state part is the change in the depth of the shell's Kohn–Sham level without a hole, and its final-state part is the rest, which is negative where the hole is better screened. Satellites, multiplets and vibrations are left out.", "method": "Plane-wave PAW DFT in VASP 6.6.1, in r²SCAN, RPBE and PBEsol, all on that one structure, with a cutoff of 450 eV, real-space projectors, Gaussian smearing of 0.15 eV, a shifted 3×3 mesh, and the Coulomb kernel cut off across the vacuum. The PAW files are Ru, Si_GW and H. Each energy is the difference of two self-consistent total energies, with and without the hole (ΔSCF). The hole is spherical and has no spin, and the rest of the core is frozen. The runs have no spin. The electron goes to the Fermi level. Our own classical correction, for a charge and its mirror image with the calculated dipole, takes out the repulsion of the hole's periodic images. Charges are Bader's, from critic2, and count the hole's own. They're only a rough guide to a shift, since a hole makes its atom's basin swell, and the border between two atoms of one element moves easily. So a species' gain of Bader electrons overstates what the hole draws from the slab, most of all where its atom is bonded to the surface. A bond here is a distance within about 0.4 Å of the sum of two covalent radii. For H that is 0.3 Å, so a line's fragment may be named without an H that bridges to the surface.", "scale": "The calculation gives only differences, so each functional is made to match one measured line of each element, which no shift depends on: Si 2p3/2 at 107.1 eV in SiH4 gas (our estimate from the 107.3 eV that Ozaki et al., 2016 give for Si 2p, which we take for the doublet's centre); Ru 3d5/2 at 280 eV from the Fermi level in ruthenium (as given by the X-Ray Data Booklet).", "known_errors": "Our lab check was on faces of metals, clean and with atoms or small molecules. r²SCAN missed 19 measured shifts of the substrate's own top atoms by 0.07 eV on average, or 20% of their mean size (RPBE by 0.06 eV and PBEsol by 0.06 eV), and by 0.1 at most, and had the right sign in 15 of the 15 of 0.2 eV or more. It missed 34 binding energies by 0.20 eV on average, or 0.05% (RPBE by 0.26 eV and PBEsol by 0.27 eV), and by 0.7 at most. In a change of those from one species or surface to another it missed by 0.29 eV, or 23% of the changes' mean size. That met our own marks. It had no case like this one, with such a species on this sort of substrate, so these values' errors may be larger. On the molecules by which we chose the PAW files, r²SCAN's shifts differed on average from those of all-electron PySCF, whose whole core relaxes, by 0.18 eV for Si (7%; 6 molecules; 0.11 eV in the final-state part alone) and 0.34 eV for Ru (5%; 3 molecules; 0.07 eV in the final-state part alone). In tests on Al, Cu or Ru, a line moved by 0.02 eV on average and 0.07 at most with the holes twice as far apart, at the same coverage (6 holes, in PBEsol); by 0.01 eV on average and 0.02 at most with a finer k-mesh (6 holes, in PBEsol); by 0.04 eV on average and 0.14 at most with a cutoff of 600 eV and exact projectors (6 holes, in r²SCAN). At the top of a tall species the holes' distance moved one by 0.11 eV. No thicker slab of a metal was tested. No shift of a surface species from a free molecule was checked against measurements, and such a one also has the error of the face's vacuum level. The lines are for this coverage, and include the field of the species in the other cells. In three PBEsol tests outside metals, a quarter of the coverage moved a line by 0.14 to 0.37 eV, or 14 to 27% of the species' change to the vacuum level. A line also depends on its structure: bonds 0.02 Å shorter moved one molecule's Hf 4f by 0.22 eV.", "substrate": {"about": "Its own lines are of a hole in a supercell of 96 atoms of the bulk crystal, at the slab's calculated lattice. The scales' crystals have lattices of their own, so even a pure metal's line can differ a little from the one that sets its scale.", "binding_energy_eV": {"Ru 3d5/2": {"r²SCAN": 279.99, "RPBE": 280.0, "PBEsol": 279.99}}, "clean_face's_work_function_eV": {"r²SCAN": 5.05, "RPBE": 4.87, "PBEsol": 5.17}, "work_function_with_the_species_in_r²SCAN_eV": 4.96}, "lines": [{"line": "Si 2p3/2", "atom": "Si1", "which_is": "Si, bonded to 3 Ru of the surface", "atoms_like_it_with_itself": 1, "bond_lengths_ang": {"surface Ru": [2.33, 2.33, 2.33]}, "height_over_the_clean_face's_outermost_heavy_atom_ang": 1.7, "binding_energy_eV": {"r²SCAN": 98.41, "RPBE": 98.52, "PBEsol": 98.7}, "shifts": [{"from": "free SiH4's Si bonded to 4 H", "eV": {"r²SCAN": -3.64, "RPBE": -3.72, "PBEsol": -3.23}, "initial-state_part_in_r²SCAN_eV": 0.81, "final-state_part_in_r²SCAN_eV": -4.45}], "in_r²SCAN": {"bader_charge_without_and_with_the_hole_e": [0.64, -0.08], "species'_gain_of_bader_electrons_with_the_hole": 1.72, "correction_for_the_hole's_images_already_included_eV": 0.0}}, {"line": "Ru 3d5/2", "atom": "Ru2", "which_is": "surface Ru bonded to H and 9 Ru, and to Si of the species", "atoms_like_it_with_itself": 3, "bond_lengths_ang": {"H": [1.83], "Ru": "2.61 to 2.85", "species Si": [2.33]}, "height_over_the_clean_face's_outermost_heavy_atom_ang": 0.1, "binding_energy_eV": {"r²SCAN": 279.68, "RPBE": 279.68, "PBEsol": 279.67}, "shifts": [{"from": "the substrate's own line", "eV": {"r²SCAN": -0.32, "RPBE": -0.32, "PBEsol": -0.32}, "initial-state_part_in_r²SCAN_eV": -0.33, "final-state_part_in_r²SCAN_eV": 0.01}], "in_r²SCAN": {"bader_charge_without_and_with_the_hole_e": [-0.2, -0.46], "correction_for_the_hole's_images_already_included_eV": 0.0}}, {"line": "Ru 3d5/2", "atom": "Ru3", "which_is": "surface Ru bonded to 2 H and 9 Ru", "atoms_like_it_with_itself": 1, "bond_lengths_ang": {"H": [1.9, 1.9], "Ru": "2.60 to 2.74"}, "height_over_the_clean_face's_outermost_heavy_atom_ang": 0.0, "binding_energy_eV": {"r²SCAN": 279.73, "RPBE": 279.74, "PBEsol": 279.74}, "shifts": [{"from": "the substrate's own line", "eV": {"r²SCAN": -0.26, "RPBE": -0.25, "PBEsol": -0.25}, "initial-state_part_in_r²SCAN_eV": -0.2, "final-state_part_in_r²SCAN_eV": -0.06}], "in_r²SCAN": {"bader_charge_without_and_with_the_hole_e": [0.09, -0.21], "correction_for_the_hole's_images_already_included_eV": 0.0}}, {"line": "Ru 3d5/2", "atom": "Ru4", "which_is": "surface Ru bonded to H and 9 Ru", "atoms_like_it_with_itself": 7, "bond_lengths_ang": {"H": [1.91], "Ru": "2.58 to 2.71"}, "height_over_the_clean_face's_outermost_heavy_atom_ang": 0.0, "binding_energy_eV": {"r²SCAN": 279.69, "RPBE": 279.7, "PBEsol": 279.7}, "shifts": [{"from": "the substrate's own line", "eV": {"r²SCAN": -0.3, "RPBE": -0.3, "PBEsol": -0.29}, "initial-state_part_in_r²SCAN_eV": -0.24, "final-state_part_in_r²SCAN_eV": -0.06}], "in_r²SCAN": {"bader_charge_without_and_with_the_hole_e": [0.03, -0.26], "correction_for_the_hole's_images_already_included_eV": 0.0}}], "agreement_of_the_functionals": {"shifts_whose_sign_they_agree_on": 4, "shifts_whose_sign_they_disagree_on": 0, "their_mean_span": "0.13 eV, or 12% of the shifts' mean size"}, "clean_face's_top_atoms'_binding_energies_in_r²SCAN_eV": ["Ru bonded to 9 Ru, 0.0 Å deep: 279.65", "Ru bonded to 12 Ru, 2.0 Å deep: 280.16"], "structure": {"about": "In Å, with z along the outward normal. The atoms with lines are numbered, and the rest of the species and the slab's nearest atoms follow.", "cell_ang": [[10.788, 0.0, 0.0], [-5.394, 9.343, 0.0], [0.0, 0.0, 19.0]], "atoms": ["Si1 0.00 0.00 0.00", "Ru2 0.00 1.65 -1.65", "Ru3 2.67 6.22 -1.69", "Ru4 1.35 3.91 -1.71", "H 0.00 3.14 -0.60", "H 4.04 5.40 -0.64", "H 2.65 7.78 -0.60", "Ru -1.43 -0.81 -1.65", "Ru 1.42 -0.83 -1.65", "Ru 0.00 4.67 -3.78", "Ru 1.35 2.33 -3.77", "Ru 2.70 4.67 -3.78", "Ru 1.35 7.01 -3.79", "Ru -1.35 2.33 -3.77", "Ru 4.05 7.01 -3.77", "Ru -1.36 3.91 -1.72", "Ru 0.00 6.22 -1.74", "Ru 4.04 3.88 -1.72", "Ru 0.00 0.00 -3.79", "Ru 2.73 1.58 -1.73", "Ru 1.33 8.57 -1.72", "Ru -2.73 1.57 -1.73", "Ru 5.41 6.19 -1.71", "H 2.73 -1.58 -0.61"]}, "run_times": ["the ground state of a slab in VASP, in PBEsol and then RPBE and then r²SCAN (69 atoms): 1,286 s on 16 vCPUs (AMD EPYC).", "a core hole of a slab in VASP, in PBEsol and then RPBE and then r²SCAN, 4 runs (69 atoms): 995 to 1,913 s each on 16 vCPUs (AMD EPYC)."]}